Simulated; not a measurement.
{"formula": "LiSi2N3", "space_group": "Cmc2_1", "property": "band gap", "method": {"name": "HSE06, without phonons or spin–orbit coupling, but for the values that name the coupling", "program": "dft"}, "notes": ["HSE06's band edges were sought on its k-mesh, at points where the ground state's bands lie at or near their edges, and where its own levels pointed to a narrower gap. So a place that symmetry doesn't fix is usually taken from those bands, and is only rough.", "Coordinates of k are in the reciprocal axes of the conventional cell."], "structure": {"cell": {"a": 9.206, "b": 5.286, "c": 4.778}, "sites": [["Li", "4a", 0, 0.159, 0], ["Si", "8b", 0.1658, 0.3366, 0.4875], ["N", "4a", 0, 0.2255, 0.5666], ["N", "8b", 0.1981, 0.3606, 0.126]], "relaxed_in": "r²SCAN", "starting_structure": "a calculated one from the Materials Project"}, "values": {"band_gap_eV": 6.5, "gap_type": "indirect", "valence_top_at": "near k = (0.11, 0, 0.43)", "conduction_bottom_at": "Γ", "least_direct_gap_eV": 6.97, "least_direct_gap_at": "near k = (0.22, 0.44, 0.33)", "band_gap_with_spin_orbit_eV": 6.5}, "measured": ["The measured optical gap is 6.4 eV, the energy of exciton creation, at an unstated temperature, by diffuse reflectance, taken here to be of the form with space group Cmc2_1 (quoted by ten Kate et al., Journal of Materials Chemistry C, 2017).", "A measured optical gap includes the effect of vibrations, which usually narrow it, by as much as 1 eV in the widest gaps. The exciton's binding lowers it too, and only some calculations include that. It can lie above a calculated one where the gap is indirect or forbidden, or where it is read from a Tauc plot, which depends on the kind of transition that is assumed.", "Measured: band gap 6.4 eV (powder)."], "ground_state": {"method": "r²SCAN", "program": "dft", "energy_above_hull_meV_per_atom": 0, "band_gap_eV": 5.75, "magnetic_order": "none"}, "notes_on_the_results": {"notes": ["Spin–orbit coupling doesn't change the gap in r²SCAN on this structure, and so is taken not to change HSE06's."], "on_the_method": {"known_error": "In our tests on 19 crystals other than halides to which it gave over 6 eV, HSE06 missed the measured gap, mostly an edge of absorption, by 0.65 eV on average, and was usually too narrow."}}, "run_times": {"this_property": ["HSE06 single point with band energies (12 atoms, 48 k-points, bands at 6 k-points): 10 s on 16 vCPUs (AMD EPYC).", "r²SCAN+SOC single point with band energies (12 atoms, 96 k-points, with a search for the band edges over many further k-points): 15 s on 16 vCPUs (AMD EPYC).", "Together these used 6.7 vCPU-minutes.", "Of these, the runs added for a study of the band edges with spin–orbit coupling (methods run: r²SCAN+SOC) used 4.0 vCPU-minutes.", "A calculation may also rest on runs that weren't added for it."]}}